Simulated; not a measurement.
{"material": "amorphous Bi₃₉Ta₃₃Hf₂₈ oxide", "nominal_atomic_percent": {"Bi": 13.13, "Hf": 9.43, "O": 66.33, "Ta": 11.11}, "how_its_cells_were_made": "The learned potential PET-MAD-S 1.6 cooled 6 melts of about 99 atoms (starting temperature 4400 to 4500 K) at 97 to 99 K/ps, with its pressure corrected to DFT's, to 45% of their starting temperature, and then to 300 K in a few ps. VASP, in r²SCAN+rVV10 without spin, then relaxed each glass's atoms and volume at 0 K. Springs kept the hot anions from pairing. So fast a quench leaves more disorder than a real glass has, and the composition may really crystallise or unmix.", "cell": "Number 3 of 6. One cell's values scatter about the glass's.", "atoms_in_the_cell": {"Bi": 13, "Hf": 9, "O": 65, "Ta": 11}, "structure": {"method": "A learned potential's quench, last relaxed in r²SCAN+rVV10 by our DFT code.", "cubic_cell_side_angstrom": 11.115, "positions_angstrom": {"Bi": [[0.87, 1.78, 9.3], [7.17, 9.5, 7.62], [0.55, 6.63, 0.43], [4.49, 8.77, 2.41], [8.87, 4.22, 6.04], [4.89, 2.65, 10.01], [9.78, 5.91, 3.1], [6.75, 10.98, 10.92], [7.08, 7.95, 4.73], [10.82, 1.65, 3.78], [10.25, 7.67, 6.34], [9.47, 3.53, 0.41], [5.81, 5.59, 8.09]], "Hf": [[3.81, 11.02, 8.59], [5.47, 5.2, 3.88], [7.93, 0.14, 4.95], [3.9, 7.92, 9.62], [4.77, 1.73, 2.64], [4.23, 10.95, 5.12], [8.79, 7.87, 9.93], [7.24, 6.32, 0.81], [1.2, 10.49, 6.21]], "O": [[4.31, 5.9, 2.35], [8.72, 10.99, 0.86], [6.11, 10.73, 5.68], [1.96, 4.81, 2.77], [9.83, 2.25, 8.57], [9.52, 4.04, 3.96], [0.24, 5.99, 4.59], [0.14, 10.96, 10.11], [5.85, 3.51, 2.76], [3.32, 9.49, 6.65], [8.11, 8.34, 0.92], [3.88, 4.4, 4.78], [2.73, 6.99, 0.14], [4.15, 5.73, 9.44], [2.03, 7.47, 8.73], [5.89, 4.89, 0.24], [10.87, 8.2, 10.19], [8.71, 7.73, 7.93], [5.35, 6.46, 5.54], [7.41, 9.62, 3.28], [7.09, 4.26, 4.8], [0.7, 0.2, 2.43], [8.06, 9.82, 9.56], [1.73, 11.04, 8.12], [9.04, 2.26, 2.08], [2.28, 10.67, 4.47], [4.75, 7.49, 7.71], [7.13, 6.78, 9.87], [1.7, 3.56, 5.41], [3.54, 1.07, 6.81], [5.23, 1.59, 0.68], [4.57, 10.89, 3.0], [9.49, 11.03, 3.59], [7.67, 1.74, 10.31], [11.0, 4.45, 1.61], [8.07, 0.4, 7.16], [7.42, 3.37, 7.75], [10.61, 8.78, 2.31], [6.72, 6.71, 2.9], [2.41, 8.9, 2.18], [0.1, 9.31, 7.57], [8.08, 4.62, 1.86], [3.11, 4.05, 0.29], [5.18, 7.45, 0.25], [11.09, 5.69, 7.48], [0.57, 2.44, 0.28], [0.44, 9.08, 4.91], [0.88, 5.21, 10.05], [5.71, 0.93, 8.88], [5.1, 9.56, 9.22], [4.76, 3.77, 7.21], [8.61, 9.4, 5.74], [4.62, 8.82, 4.59], [8.7, 6.46, 5.07], [2.73, 9.64, 9.94], [6.83, 1.3, 3.42], [2.89, 7.03, 4.33], [2.25, 3.76, 7.89], [0.08, 0.85, 5.72], [9.24, 6.18, 0.07], [8.62, 2.11, 4.99], [4.25, 1.87, 4.66], [2.57, 6.14, 6.53], [3.19, 1.4, 9.79], [2.77, 2.19, 2.3]], "Ta": [[0.91, 9.51, 9.3], [1.75, 3.43, 1.41], [4.19, 5.73, 0.5], [7.74, 3.01, 3.28], [3.79, 7.63, 5.97], [8.06, 1.81, 8.45], [3.43, 3.0, 6.2], [1.59, 5.54, 8.28], [1.99, 5.31, 4.59], [1.06, 9.7, 3.15], [8.92, 9.72, 2.11]]}}, "density": {"method": "The volume that VASP's r²SCAN+rVV10 gave after the learned potential's quench.", "known_error": "It was 4% from the measured density (root mean square) in 45 oxide glasses and dense films.", "g_per_cm3": 8.89}, "thermal_conductivity": {"method": "Calculated by the harmonic theory of Allen and Feldman, in r²SCAN+rVV10 without spin, by our plane-wave PAW DFT code. That relaxed the cell's atoms again at its volume, to 0.003 eV/Å, and found its force constants by perturbation theory, at 500 eV and Γ. They were interpolated to 4×4×4 wavevectors, with the long-ranged forces of the Born charges. A mode's diffusivity sums its couplings to the others by the heat flux, and we gave that sum's delta function a Gaussian's standard deviation of 1 meV, which is four spacings of the lower half of the modes. The modes have Bose–Einstein statistics, and the structure is frozen at every temperature. Anharmonicity, the long free paths of sound waves, any electrons' heat and a film's interfaces are left out.", "known_error": "It usually reads low, and it failed its check on films. For about 55 bulk oxide glasses at room temperature, it gave a median 0.8 of the measured value, and 0.65 to 1.1 for eight in ten. About a quarter of those were measured as diffusivities, which we multiplied by our own heat capacities. For 19 oxide and nitride films the median was 0.8 too, but that range was 0.5 to 1.6, and it predicted the changes between one laboratory's films no better than assuming none. In–Zn and In–Ga–Zn oxides read 0.45 to 0.75, and no oxide of Hf or Zr could be checked. Other temperatures are nearly unchecked, and the cold values can be much lower still, as Si₃N₄'s was at 100 K.", "at_300_k_w_per_m_k": 0.668, "along_x_y_and_z_at_300_k_w_per_m_k": [0.675, 0.655, 0.673], "by_temperature_w_per_m_k": {"100 K": 0.338, "150 K": 0.46, "200 K": 0.552, "250 K": 0.619, "300 K": 0.668, "400 K": 0.729, "500 K": 0.763, "600 K": 0.783}}, "dielectric_response": {"method": "Perturbation theory in r²SCAN+rVV10 by our DFT code, on a shifted 2×2×2 mesh, with the ions' part from the harmonic modes at Γ. One soft mode can dominate that part in a cell.", "known_error": "These weren't themselves checked against measurements. In 356 oxide cells both constants were a median 2% above those of a method in VASP, whose static constant erred by about 25% against measured oxides. That one was 1.6 to 1.8 times too high for five of nine films with much La or Zr, and only 0.4 to 0.6 of the four highest measured constants, those of Nb₂O₅, SrTa₂O₆, LaLuO₃ and a bismuth borate.", "electronic_dielectric_constant": 4.91, "static_dielectric_constant": 29.4, "mean_born_charges_e": {"Bi": 4.43, "Hf": 5.18, "O": -2.58, "Ta": 5.75}}, "run_times": ["r²SCAN+rVV10 relaxation, perturbation theory with a field and Allen–Feldman sums in our DFT code (98 atoms): 760 s on 16 vCPUs (AMD EPYC)."]}